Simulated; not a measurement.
{"formula": "Co5RhO8", "space_group": "R-3m", "property": "refractive index and optical absorption", "method": {"name": "r²SCAN+U by independent particles, moved to HSE06's gap, without excitons, local fields, phonons or spin–orbit coupling", "program": "dft", "known_error": "We have no test on magnets, and in our tests on 54 other crystals with direct gaps over 1.2 eV, it missed the refractive index measured below the gap by 3% on average."}, "notes": ["In a magnet one shift for all transitions is crude, and those within an ion's own shell, which colour many such crystals, are missing.", "The onsets share the error of HSE06's gap. In our tests on 44 magnetic insulators of 3d metals, HSE06 missed the measured gap, mostly an edge of absorption, by 0.7 eV on average, and was usually too wide.", "The remaining notes are on the crystal's structure and ground state.", "In our tests on oxides, the gap in r²SCAN with a U missed measured ones by 0.5 eV on average, and was about as often too wide as too narrow.", "r²SCAN+U can choose the wrong magnetic order, or give one to a crystal that really has none."], "structure": {"cell": {"a": 5.742, "c": 14.481}, "sites": [["Co", "6c", 0, 0, 0.3736], ["Co", "9d", 0.5, 0, 0.5], ["Rh", "3a", 0, 0, 0], ["O", "6c", 0, 0, 0.2366], ["O", "18h", 0.152, 0.848, 0.0929]], "relaxed_in": "r²SCAN+U (U = 2.3 eV on Co)", "starting_structure": "a guess, made by putting other elements into another crystal's structure, and relaxing or resizing it with learned potentials"}, "values": {"refractive_index_at_long_wavelengths": 2.4, "electronic_permittivity": 5.78, "refractive_index_at_589_nm": 2.54, "refractive_index_at_589_nm_by_polarisation": {"across c": 2.51, "along c": 2.58}, "birefringence_at_long_wavelengths": 0.054, "birefringence_at_589_nm": 0.068, "abbe_number": 13, "onset_of_direct_absorption_at_1_per_μm_eV": 3.12, "onset_above_band_gap_eV": 0.1, "onset_of_direct_absorption_at_10_per_μm_eV": 3.45, "direct_absorption_at_589_nm_per_μm": 0, "efficiency_of_an_ideal_solar_cell_0.5_μm_thick_by_direct_absorption_percent": 3.3}, "ground_state": {"method": "r²SCAN+U", "program": "dft", "energy_above_hull_meV_per_atom": 3, "magnetic_order": "antiferromagnetic"}, "notes_on_the_results": {"notes": ["Every transition is moved up by 1.39 eV, which makes the least direct gap 3.04 eV, as in HSE06. The band gap in HSE06 is 3.02 eV, and without phonons nothing is absorbed between the two.", "The transition across r²SCAN+U's least direct gap is weak: its Kane energy 2|p|²/m is 0.01 eV, as a mean over polarisations (0.02 across c and 0.00 along c). The first transition at that point whose mean Kane energy is 1 eV or more lies 2.74 eV higher.", "The polarisations' onsets lie close together: their spread, from where one reaches 1 per μm to where all do, is 0.04 eV.", "Up to 10 eV, the mean ε₂, smoothed by 0.1 eV, has a peak of 6.7 at 7.4 eV.", "Sunlight (AM1.5G) offers 1.8 mA/cm² above the band gap of 3.02 eV, of which a film 500 nm thick on a mirror, with no reflection at its front, absorbs 1.3. With only the radiative loss of a perfect absorber with that gap, a film's efficiency would be 3.3%."]}, "run_times": {"this_property": ["HSE06 single point with band energies (28 atoms, 32 k-points, bands at 1 k-point, spin-polarised): 93 s on 16 vCPUs (AMD EPYC).", "r²SCAN+U single point with independent-particle optics (28 atoms, 200 k-points, 278 bands, k·p interpolation between the k-points, spin-polarised): 2.2 min on 16 vCPUs (AMD EPYC).", "r²SCAN+U single point with independent-particle optics (28 atoms, 200 k-points, 1 k-point for the optics, 97 empty bands, spin-polarised): 79 s on 16 vCPUs (AMD EPYC).", "Together these used 82 vCPU-minutes."]}}